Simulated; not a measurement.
{"formula": "CaMg3In2", "space_group": "C2/m", "property": "electric field gradients and quadrupole couplings", "method": {"name": "r²SCAN", "program": "dft", "known_error": "In our tests on 74 crystals, 83 quadrupole couplings of various elements lay typically 10% from the measured ones, and within 25% four times in five, though small ones can be far off."}, "notes": ["The gradients are for atoms at rest. Vzz is the tensor's principal value of largest size. A coupling is the size of eQVzz/h, for the isotope's tabulated quadrupole moment Q (Stone, IAEA, INDC(NDS)-0833, 2021). A site's number counts its element's sites in the structure's order.", "Spin–orbit coupling is left out, which can move the gradients at and beside In. In our tests it moved some heavy elements' by next to nothing, and Bi's in Bi₂Se₃ by over half."], "caution": "Some of these results are doubtful; see the notes after them.", "values": {"sites": {"Ca": {"Vzz_1e21_V_per_m2": 0.97, "asymmetry": 0.07, "isotope": "43Ca", "quadrupole_coupling_size_MHz": 0.961, "highest_NQR_line_MHz": 0.206}, "Mg1": {"Vzz_1e21_V_per_m2": 1.47, "asymmetry": 0.03, "isotope": "25Mg", "quadrupole_coupling_size_MHz": 7.06, "highest_NQR_line_MHz": 2.12}, "Mg2": {"Vzz_1e21_V_per_m2": -0.54, "asymmetry": 0.38, "isotope": "25Mg", "quadrupole_coupling_size_MHz": 2.58, "highest_NQR_line_MHz": 0.753}, "Mg3": {"Vzz_1e21_V_per_m2": -0.82, "asymmetry": 0.91, "isotope": "25Mg", "quadrupole_coupling_size_MHz": 3.97, "highest_NQR_line_MHz": 1.06}, "In1": {"Vzz_1e21_V_per_m2": -8.2, "asymmetry": 0.74, "Vzz_axis": "at 28° to its shortest bond (to Mg)", "isotope": "115In", "quadrupole_coupling_size_MHz": 153, "highest_NQR_line_MHz": 24.3}, "In2": {"Vzz_1e21_V_per_m2": 6.99, "asymmetry": 0.09, "Vzz_axis": "along c (towards a neighbouring In)", "isotope": "115In", "quadrupole_coupling_size_MHz": 131, "highest_NQR_line_MHz": 21.7}}}, "structure": {"cell": {"a": 17.447, "b": 4.753, "c": 7.754, "beta": 110.15}, "sites": [["Ca", "4i", 0.1166, 0, 0.1772], ["Mg", "4i", 0.072, 0, 0.697], ["Mg", "4i", 0.3048, 0, 0.0871], ["Mg", "4i", 0.372, 0, 0.5024], ["In", "4i", 0.2371, 0, 0.672], ["In", "4i", 0.4815, 0, 0.169]], "relaxed_in": "r²SCAN", "starting_structure": "a calculated one from the Alexandria database"}, "ground_state": {"method": "r²SCAN", "program": "dft", "energy_above_hull_meV_per_atom": 31, "magnetic_order": "none"}, "notes_on_the_results": {"notes": ["By Löwdin's projections, In1's p orbital along the axis of Vzz holds 1.19 electrons, and the two across it 1.04 each on average; In2's p orbital along the axis of Vzz holds 0.95 electrons, and the two across it 1.16 each on average. These counts move charge from anions to cations, so they compare only between sites with like neighbours, and to about 0.03 electron. In our tests such counts followed large changes of a gradient, but not always those of about 10%.", "At Ca, Mg1, Mg2 and Mg3, a coarser mesh of k-points may change the gradient by up to a quarter, or by 0.04 × 10²¹ V/m² where it is small.", "Where the asymmetry is near 1, Vzz's sign and axis say little."]}, "run_times": {"this_property": ["r²SCAN single point with electric field gradients, 2 runs (12 atoms): 14 s (360 k-points) and 23 s (648 k-points) on 16 vCPUs (AMD EPYC).", "r²SCAN single point (12 atoms, 360 k-points): 19 s on 16 vCPUs (AMD EPYC).", "Together these used 15 vCPU-minutes."]}}